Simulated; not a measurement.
{"formula": "Fe7(PO4)6", "space_group": "P-1", "property": "surface energy and band edges", "of": {"face": "(0 0 1)", "termination": "O, with FeO at 0.22 Å beneath it as cut"}, "method": {"name": "r²SCAN+U (U = 2.5 eV on Fe) on a slab", "program": "dft", "known_error": "Magnets with a gap are untested, and on ten faces of other crystals ionisation energies were on average 0.8 eV too low in r²SCAN and 0.4 eV off in HSE06, and up to 1.7 and 1.1 too low. No slab in those tests had a U."}, "notes": ["Those differ slightly, which adds to the error of any difference between the runs, and can by itself fail a check.", "The slab was started in the crystal's magnetic order, and no other was tried at the face.", "The moments are sizes, for each element's outermost atoms, however deep those lie. Each is within a sphere whose radius is about 0.4 of its atom's shortest bond, so a change in that bond at the face changes the value by that alone.", "The cut parts a slightly buckled plane of atoms, and a face that ends in the whole plane can have very different values.", "The cut breaks 12.0 Fe–O (2.00 to 2.21 Å) bonds per nm², for the two new faces together.", "The slab is bare and stoichiometric. A learned potential (PET-OMat) chose its cut and starting positions, from which r²SCAN+U relaxed it, with its middle held. A reconstruction may have been missed.", "The remaining notes are on the crystal's structure and ground state.", "In our tests on oxides, the gap in r²SCAN with a U missed measured ones by 0.5 eV on average, and was about as often too wide as too narrow.", "r²SCAN+U can choose the wrong magnetic order, or give one to a crystal that really has none."], "caution": "Some of these results are doubtful; see the notes after them.", "values": {"surface_energy_J_per_m2": 0.63, "ionisation_energy_eV": 5.83, "electron_affinity_eV": 4.84, "gap_at_face_eV": 1.0, "tensile_surface_stress_averaged_over_directions_N_per_m": 1.1, "outer_atoms_move_out_from_slab_middle_A": {"O": 0.04}, "moment_within_spheres_of_topmost_atoms_μB": {"Fe": 3.78}, "their_moment_within_spheres_in_the_crystal_μB": {"Fe": 3.98}}, "structure": {"cell": {"a": 6.39, "b": 7.972, "c": 9.355, "alpha": 105.17, "beta": 108.33, "gamma": 101.52}, "sites": [["Fe", "1a", 0, 0, 0], ["Fe", "2i", 0.0446, 0.7228, 0.5294], ["Fe", "2i", 0.2817, 0.8108, 0.289], ["Fe", "2i", 0.3834, 0.4527, 0.1142], ["P", "2i", 0.0931, 0.5949, 0.8335], ["P", "2i", 0.2289, 0.1515, 0.7679], ["P", "2i", 0.3992, 0.2314, 0.3699], ["O", "2i", 0.0203, 0.1901, 0.6572], ["O", "2i", 0.0661, 0.5508, 0.6552], ["O", "2i", 0.1152, 0.7892, 0.9177], ["O", "2i", 0.1219, 0.5331, 0.1618], ["O", "2i", 0.2107, 0.9523, 0.7048], ["O", "2i", 0.2256, 0.2018, 0.9394], ["O", "2i", 0.2505, 0.2803, 0.4628], ["O", "2i", 0.2766, 0.0383, 0.2406], ["O", "2i", 0.3092, 0.5412, 0.9163], ["O", "2i", 0.3668, 0.7617, 0.5073], ["O", "2i", 0.4479, 0.365, 0.2852], ["O", "2i", 0.4559, 0.2699, 0.773]], "relaxed_in": "r²SCAN+U (U = 2.5 eV on Fe)", "starting_structure": "a calculated one from the Materials Project", "slab": {"atoms": 222, "thickness_A": 25.0, "surface_cell": {"a": 9.17, "b": 11.17, "gamma": 77.2}}}, "ground_state": {"method": "r²SCAN+U", "program": "dft", "energy_above_hull_meV_per_atom": 0, "magnetic_order": "antiferromagnetic"}, "notes_on_the_results": {"notes": ["A calculation of the band edges in HSE06 failed.", "In the slab's middle, the orbitals that have a U started from the crystal's own filling. Near its faces they went on from a thinner slab's, which had started from that too. The free atoms were slightly shaken. Some or all of the outer Fe ions ended in another filling than the crystal's. The outer ions' other fillings weren't searched, and one may lie lower."]}, "run_times": {"this_property": ["The learned potential PET-OMat, first guess at the structure, which DFT may not use (74 atoms): 19 s on 4 vCPUs (Intel Xeon).", "The learned potential PET-OMat, screening and relaxations of candidate slabs, 6 runs: from 9 s (at most 96 atoms) to 13 min (at most 200 atoms, 6 faces) on 16 vCPUs, summing to 30 min.", "r²SCAN+U relaxation in a fixed cell, 8 runs (spin-polarised): from 6.8 min (74 atoms, 60 k-points, 8 steps) to 30 min (148 atoms, 6 k-points, cell with vacuum, 10 steps) on 16 vCPUs (AMD EPYC), summing to 2.0 h.", "r²SCAN+U relaxation in a fixed cell (222 atoms, 6 k-points, spin-polarised, cell with vacuum, 8 steps): 13 min on 32 vCPUs (AMD EPYC).", "r²SCAN+U single point, 12 runs (spin-polarised): from 78 s (74 atoms, 45 k-points) to 15 min (222 atoms, 12 k-points, cell with vacuum) on 16 vCPUs (AMD EPYC), summing to 67 min.", "r²SCAN+U single point with band energies, 5 runs (spin-polarised): from 29 s (74 atoms, 12 k-points, bands at 1 k-point) to 26 min (222 atoms, 12 k-points, bands at 14 k-points, cell with vacuum) on 16 vCPUs (AMD EPYC), summing to 72 min.", "HSE06 single point with band energies (74 atoms, 8 k-points, bands at 2 k-points, spin-polarised): 2.6 min on 32 vCPUs (AMD EPYC).", "PBEsol+U single point, 2 runs (74 atoms, 4 k-points, spin-polarised): 14 to 17 s each on 16 vCPUs (AMD EPYC).", "PBEsol+U search for the lowest filling of the orbitals (74 atoms, 4 k-points, spin-polarised, light settings): 4.4 min on 16 vCPUs (AMD EPYC).", "HSE06 single point with band energies (74 atoms, 8 k-points, bands at 2 k-points, spin-polarised): 42 min on 32 vCPUs (AMD EPYC).", "HSE06 single point, with its SCF unconverged, 6 runs (148 atoms, 4 k-points, spin-polarised, cell with vacuum): 46 min to 2.4 h each on 32 vCPUs, summing to 9.5 h.", "Together these used 412 vCPU-hours.", "These runs were for 3 cuts of its faces together."]}}